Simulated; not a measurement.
{"formula": "SrAlON", "space_group": "Pca2_1", "property": "Bader charges", "method": {"name": "r²SCAN, with Bader's analysis of the density", "program": "our DFT code", "known_error": "In our tests on over 100 crystals, our DFT code's and VASP's mean charges of an element differed by 0.01 e in the median, and by about 0.3 e at most, in perchlorates, where our DFT code's match a calculation with all the electrons."}, "notes": ["A Bader charge is not an oxidation state: in a salt it's usually smaller, and in an alloy it also counts how the atoms share the space.", "Our own script averages the atoms' charges, and gives any maximum of the density on a bond between two like atoms of a non-metal or metalloid to those atoms.", "The remaining notes are on the crystal's structure and ground state.", "The gap in r²SCAN is typically 20 to 30% too narrow, by our tests."], "structure": {"cell": {"a": 5.831, "b": 7.338, "c": 5.32}, "sites": [["Sr", "4a", 0.0543, 0.1718, 0], ["Al", "4a", 0.086, 0.593, 0.0047], ["O", "4a", 0.0012, 0.1638, 0.4882], ["N", "4a", 0.1367, 0.5443, 0.3428]], "relaxed_in": "r²SCAN", "starting_structure": "a calculated one from the Open Quantum Materials Database"}, "values": {"mean_charges_e": {"Sr": 1.54, "Al": 2.49, "O": -1.63, "N": -2.4}, "mean_basin_volumes_Å3": {"Sr": 17.5, "Al": 3.7, "O": 17.8, "N": 17.8}}, "ground_state": {"method": "r²SCAN", "program": "our DFT code", "energy_above_hull_meV_per_atom": 89, "magnetic_order": "none"}, "run_times": {"this_property": ["Our DFT code, r²SCAN single point with Bader charges (16 atoms, 160 k-points): 27 s on 4 vCPUs (AMD EPYC)."]}}